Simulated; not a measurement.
{"formula": "Sb2Se3", "space_group": "P2_1/m", "property": "Seebeck coefficient against doping and temperature", "of": {"carriers": "holes"}, "method": {"name": "Boltzmann equation at a constant relaxation time, on HSE06's bands with spin–orbit coupling, as our own script fitted them to its levels and r²SCAN's", "program": "The DFT code and BoltzTraP2 26.3.1", "known_error": "In our tests on 16 doped crystals with gaps under 1 eV in r²SCAN, it missed 66 measured coefficients by 20 μV/K in the median, and nine in ten by under 70. Our checks add no k-points between the lines that a note describes, so a value can occasionally be off by several times what they show, above all where many bands cross near an edge, as in a supercell."}, "notes": ["The undoped values hang on the gap, and the coefficient above all on the assumption that electrons and holes have the same relaxation time. At 300 K they hold only for a perfect crystal, since a real one's defects can outnumber so few carriers.", "Each mass is that of one parabolic band with as many holes and the same conductivity or Seebeck coefficient. Those are of the holes alone, and count the undoped crystal's own among them.", "While one sign of carrier conducts, the coefficient depends on how the relaxation time changes with energy, and not on its length. The second set of values has scattering in proportion to the density of states, which in doped crystals missed measurements by more, nearly always falling short, and sometimes had the wrong sign.", "Doping only moves the Fermi level in the static crystal's bands, which is crude at 10²¹ per cm³. Phonon drag and polarons are left out, and whether the crystal can be so doped or so heated isn't calculated."], "caution": "Some of these results are doubtful; see the notes after them.", "structure": {"cell": {"a": 6.317, "b": 3.997, "c": 11.278, "beta": 97.17}, "sites": [["Sb", "2e", 0.18, 0.25, 0.1252], ["Sb", "2e", 0.2367, 0.25, 0.4706], ["Se", "2e", 0.5888, 0.25, 0.3703], ["Se", "2e", 0.7721, 0.25, 0.0504], ["Se", "2e", 0.9334, 0.25, 0.7043]], "relaxed_in": "r²SCAN+rVV10", "starting_structure": "a calculated one from the Open Quantum Materials Database"}, "values": {"net_doping_per_cm3": [1e+18, 1e+19, 1e+20, 1e+21], "seebeck_coefficient_microvolt_per_K": {"300 K": [353, 164, 42, 40], "600 K": [399, 241, 87, 63], "900 K": [144, 282, 142, 86]}, "seebeck_coefficient_with_scattering_by_density_of_states_microvolt_per_K": {"300 K": [317, 133, 12, -84], "600 K": [332, 197, 33, -93], "900 K": [null, 216, 66, -69]}, "seebeck_coefficient_by_axis_microvolt_per_K": {"best conducting": {"300 K": [349, 166, 41, 39], "600 K": [397, 242, 86, 64], "900 K": [126, 280, 141, 88]}, "second": {"300 K": [355, 160, 39, 35], "600 K": [408, 236, 83, 56], "900 K": [238, 284, 135, 77]}, "third": {"300 K": [404, 209, 64, 57], "600 K": [322, 295, 134, 83], "900 K": [-157, 282, 202, 104]}}, "conductivity_over_relaxation_time_1e18_per_ohm_m_s": {"300 K": [0.17, 1.6, 12, 38], "600 K": [0.16, 1.4, 11, 36], "900 K": [0.4, 1.2, 8.6, 33]}, "conductivity_over_relaxation_time_by_axis_1e18_per_ohm_m_s": {"best conducting": {"300 K": [0.25, 2.4, 18, 55], "600 K": [0.23, 2.1, 16, 51], "900 K": [0.6, 1.7, 13, 48]}, "second": {"300 K": [0.25, 2.4, 16, 45], "600 K": [0.22, 2.0, 14, 43], "900 K": [0.47, 1.6, 11, 40]}, "third": {"300 K": [0.012, 0.13, 1.9, 15], "600 K": [0.019, 0.16, 1.9, 13], "900 K": [0.11, 0.19, 1.7, 11]}}, "undoped_seebeck_coefficient_microvolt_per_K": {"300 K": null, "600 K": 76, "900 K": 53}, "undoped_seebeck_coefficient_with_scattering_by_density_of_states_microvolt_per_K": {"300 K": null, "600 K": null, "900 K": null}, "undoped_seebeck_coefficient_by_axis_microvolt_per_K": {"best conducting": {"300 K": null, "600 K": null, "900 K": 33}, "second": {"300 K": null, "600 K": 215, "900 K": 170}, "third": {"300 K": -590, "600 K": -318, "900 K": -240}}, "undoped_conductivity_over_relaxation_time_1e18_per_ohm_m_s": {"300 K": null, "600 K": 0.054, "900 K": 0.37}, "undoped_conductivity_over_relaxation_time_by_axis_1e18_per_ohm_m_s": {"best conducting": {"300 K": null, "600 K": 0.083, "900 K": 0.57}, "second": {"300 K": null, "600 K": 0.062, "900 K": 0.41}, "third": {"300 K": 0.0001, "600 K": 0.017, "900 K": 0.13}}, "undoped_carriers_of_each_sign_per_cm3": {"300 K": 1200000000000000.0, "600 K": 2e+17, "900 K": 1.8e+18}, "fermi_level_below_the_valence_band_top_eV": {"300 K": [-0.04, 0.03, 0.21, 0.48], "600 K": [-0.14, -0.01, 0.18, 0.45], "900 K": [-0.21, -0.09, 0.13, 0.42]}, "conductivity_mass_in_electron_masses": {"300 K": [0.17, 0.17, 0.24, 0.73], "600 K": [0.19, 0.2, 0.26, 0.79], "900 K": [0.25, 0.25, 0.33, 0.86]}, "seebeck_mass_in_electron_masses": {"300 K": [0.34, 0.32, 0.3, 1.3], "600 K": [0.32, 0.32, 0.33, 1.1], "900 K": [0.35, 0.36, 0.41, 1.0]}, "highest_power_factor_over_relaxation_time_1e10_W_per_m_K2_s": {"300 K": 6.0, "600 K": 14, "900 K": 24}, "doping_at_that_power_factor_per_cm3": {"300 K": 1e+21, "600 K": 1e+21, "900 K": 1e+21}, "seebeck_coefficient_at_that_power_factor_microvolt_per_K": {"300 K": 40, "600 K": 63, "900 K": 86}, "with_a_coefficient_of_at_least_100_microvolt_per_K": {"highest_power_factor_over_relaxation_time_1e10_W_per_m_K2_s": {"300 K": 4.4, "600 K": 9.8, "900 K": 19}, "doping_at_that_power_factor_per_cm3": {"300 K": 1e+19, "600 K": 3e+19, "900 K": 3e+20}, "seebeck_coefficient_at_that_power_factor_microvolt_per_K": {"300 K": 156, "600 K": 156, "900 K": 100}}, "gap_of_these_bands_eV": 0.42}, "ground_state": {"method": "r²SCAN+rVV10", "program": "dft", "energy_above_hull_meV_per_atom": 43, "magnetic_order": "none"}, "notes_on_the_results": {"notes": ["The bands are r²SCAN's, corrected by a fit to HSE06's own levels at 38 k-points. Near the edges the fit misses a point that is left out of it by about 4 meV, on average.", "The bands have a gap of 0.42 eV, against a gap of 0.24 eV in r²SCAN with spin–orbit coupling. HSE06 was made self-consistent on a thin k-mesh, which can widen a narrow gap by about 0.05 eV.", "Within 0.3 eV of their top, the valence bands have maxima at Γ (one valley).", "The sums count the calculated bands' states within 1.2 eV of the band edges, with BoltzTraP2's limit on the Fermi function's argument (fd._FD_XMAX) set to 60. For the second set, our script finds the mean squared velocity at each energy in bins of 0.005 meV, on up to eight randomly shifted k-meshes.", "BoltzTraP2 interpolated the bands from 1,202 k-points that symmetry leaves distinct, and misses further points near the edges by about 5 meV. The crystal's lattice planes lie up to 11.2 Å apart, so each k-point near a band edge was put on a line of 12 across the zone, at right angles to those planes. As a check, the sums were repeated with lines of half as many, and with a Fourier series that is smoother from one line to the next, each time with other random shifts. That changes the given tables of Seebeck coefficients and conductivities by 5% or less, with a coefficient's size taken as at least 86 μV/K and at most 500. Any that it changes by over 5%, or doesn't give, is null, as is an axis's coefficient wherever its conductivity is. So is any mass or power factor that rests on one, or itself changes by over 10%, or whose best doping isn't settled.", "The undoped crystal's own electrons and holes change the coefficient by 10 μV/K or more up to 10¹⁸ per cm³ at 600 K and up to 10¹⁹ at 900 K, and the second set's often at heavier doping and lower temperature too. Those values hang on the gap, and on giving electrons and holes the same relaxation time.", "The values without an axis are for grains of all orientations side by side. In so low a symmetry the axes are the conductivity's principal ones, which are found anew at each doping and temperature. It can conduct under 5% as well along the third as it does at best, so the coefficient there is of little use, and a few carriers of the other sign can set it.", "The highest power factor is sought among the dopings of 10¹⁷ to 10²¹ per cm³ that give the coefficient the carriers' own sign, and leave the Fermi level within 0.5 eV of the gap. At 300, 600 and 900 K it is still rising at one of those limits. At 300, 600 and 900 K its coefficient is under 100 μV/K in size, so the carriers' own conduction of heat would leave a poor thermoelectric.", "The remaining notes are on the crystal's structure and ground state.", "The crystal's relaxation moved far from the starting structure.", "The crystal lies 43 meV per atom above another structure of this formula, a measured one (COD 1537807) in space group Pnma, whose strongest bonds, judged by their lengths, form chains.", "In r²SCAN+rVV10, a gap as narrow as this crystal's is often half the real one, or less."]}, "run_times": {"this_property": ["r²SCAN single point, 2 runs (10 atoms): 7 s (36 k-points) and 13 s (144 k-points) on 4 vCPUs (AMD EPYC).", "r²SCAN single point with band energies (10 atoms, 80 k-points, bands at 150 k-points): 14 s on 16 vCPUs (AMD EPYC).", "r²SCAN single point with band energies (10 atoms, 80 k-points, bands at 21 k-points): 13 s on 4 vCPUs (AMD EPYC).", "r²SCAN+SOC single point with band energies, 18 runs (10 atoms, 72 k-points): from 15 s (bands at 7 k-points) to 89 s (bands at 90 k-points) on 16 vCPUs, summing to 12 min.", "Gaussian-process model of a hybrid's correction to the bands, 3 runs: 1 s each on 4 vCPUs (Intel Xeon), summing to 3 s.", "HSE06+SOC single point with band energies, 3 runs (10 atoms, 18 k-points, light settings): from 88 s (bands at 9 k-points) to 1.8 min (bands at 12 k-points) on 32 vCPUs (AMD EPYC), summing to 4.8 min.", "BoltzTraP2, band interpolation and Boltzmann transport, 3 runs (10 atoms, 7 bands): from 45 s to 90 s (both of those: 1,202 irreducible k-points) on 4 vCPUs (AMD EPYC), summing to 3.3 min.", "BoltzTraP2, band interpolation and search for valleys (10 atoms, 7 bands, 315 irreducible k-points): 20 s on 4 vCPUs (AMD EPYC).", "Together these used 6.2 vCPU-hours."]}}